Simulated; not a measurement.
{"compound": "In2(C7H8NO)2(Me)4", "formula": "C18H28In2N2O2", "g_per_mol": 534.1, "ligands_with_charges_guessed_from_their_bond_lengths": {"C7H8NO": "CC([O-])c1ccccn1, bound by 1 N and 1 O to 2 metal atoms in the start", "Me": "[CH3-], bound by 1 C in the start"}, "crystal": "This packing is hypothetical. The start is the measured structure of Ga2(C7H8NO)2(Me)4 (at 120 K, Horeglad et al., 2016, doi:10.1039/C5PY02005K; COD 1542285), with its Ga replaced by In. A real crystal of the compound, if there is one, may pack or join in another way, which would probably make it less volatile. As it's used here, it's in P2/c and is made of molecules, with 2 C18H28In2N2O2 in a primitive cell.", "method": "Plane-wave PAW DFT in VASP 6.6.1, at 520 eV, without spin–orbit coupling. rev-vdW-DF2 relaxed the crystal, with its cell and in its starting symmetry unless a mode at Γ proved clearly unstable, and the free molecule. r²SCAN-D4, r²SCAN+rVV10 and, in all but the dearest crystals, PBE0-D4 are single points on those structures. The compound is taken to stay this crystal and to evaporate whole: melting, other crystal forms, the loss of a ligand and decomposition weren't calculated, so a value doesn't show that it can be sublimed. Each molecule is in a cube that keeps it over 9 Å from its images, with a dipole correction. The crystal's k-mesh is 2×2×1 for its energies, in a primitive cell of 8.1×8.6×14.5 Å, and repeats over at least 10.5 Å for its relaxation. PBE0's exact exchange is cut off at 7 Å in both phases. No other size of molecule was tried in the vapour. Its vibrations weren't calculated, so it has no vapour pressure, and the crystal's stability is untested.", "known_errors": ["In a check against measurements, rev-vdW-DF2 met our marks for enthalpies and temperatures, but missed our mark for changes between like compounds. They're mostly halides, carbonyls, cyclopentadienyls and β-diketonates, with no amide or alkoxide. Some vibrations, single points and gases' shapes were redone after its first scores.", "On 69 measured crystals the enthalpy's mean error was 13% in rev-vdW-DF2, 13% in r²SCAN-D4, 19% in r²SCAN+rVV10 and 11% in PBE0-D4, with biases of +8%, +3%, +17% and +3%. Part of that is the measurements', as two of one compound differ by 13% on average, in the 39 that have several. In rev-vdW-DF2 the change between 92 like pairs was off by 14 kJ/mol (81% of its mean size), with the right sign in 40 of the 53 changes of 10 kJ/mol or more.", "On 29, the kelvins at which a measured pressure is reached were off by 8%, 12%, 8% and 12%, in that order of methods, and the pressures by a mean 1.0, 1.6, 1.0 and 1.7 powers of ten. For the 16 metal-organics, hypothetical packings included, log10 of the calculated pressure over the measured one averaged +1.2, +1.9, +0.1 and +2.4, and 9 M(acac)3's entropies of sublimation were 12 to 20% too high, which r²SCAN+rVV10's high enthalpies offset.", "Hypothetical packings were off by 24% in 25 enthalpies and 15% in 6 temperatures, in rev-vdW-DF2. The worst temperature, ZrBr4's, was off by -44%.", "A second DFT program, our DFT code, repeated 44 early crystals' static energies on the same structures. It differed by a mean 1.5% in r²SCAN+rVV10, but was always lower in rev-vdW-DF2: by 4 to 7% for compounds with carbon, and by up to 18% for halides.", "In small crystals, 680 eV (six tested) or finer grids (five) moved the static energies by 0.6% at most. Another 3 Å on the least vacuum and the mesh's least repeat (eleven) moved them by up to 0.3%, or 2% in SbI3. A larger cell for the vibrations moved six crystals' entropies by up to 1.6%, and their lowest optical modes by up to 7%, but in 39 whose first cell had forces of over 0.04 eV/Å it moved the entropy by up to 6%, and in 17 of those a low mode by 10 to 58%. ", "For a random 30 early molecules of over 35 atoms, a longer search of the gas's shapes, from another seed, gained at most 0.6 kJ/mol (0.3% of the static energy). "], "spin": {"net_unpaired_electrons": "0", "about": "No other spin of the crystal's own molecule was calculated. The monomer's spin was chosen separately."}, "sublimation": [{"change": "In2(C7H8NO)2(Me)4, crystal → In2(C7H8NO)2(Me)4, gas", "static_energy_kJ_per_mol": {"rev-vdW-DF2": 159.2, "r²SCAN-D4": 151.7, "r²SCAN+rVV10": 168.4, "PBE0-D4": 150.6, "range": "17.8 kJ/mol, 11% of their mean size"}, "enthalpy_at_298_K_kJ_per_mol_guessed_as_2RT_less": {"rev-vdW-DF2": 154.2, "r²SCAN-D4": 146.7, "r²SCAN+rVV10": 163.4, "PBE0-D4": 145.7, "range": "17.7 kJ/mol, 12% of their mean size"}}, {"change": "1/2 In2(C7H8NO)2(Me)4, crystal → InC9H14NO (the monomer), gas", "static_energy_kJ_per_mol": {"rev-vdW-DF2": 143.4, "r²SCAN-D4": 147.6, "r²SCAN+rVV10": 157.9, "PBE0-D4": 144.8, "range": "14.5 kJ/mol, 10% of their mean size"}, "enthalpy_at_298_K_kJ_per_mol_guessed_as_2RT_less": {"rev-vdW-DF2": 138.5, "r²SCAN-D4": 142.6, "r²SCAN+rVV10": 152.9, "PBE0-D4": 139.8, "range": "14.4 kJ/mol, 10% of their mean size"}}], "parts_of_the_first_static_energy_kJ_per_mol": {"parting_the_rigid_molecules_in_rev-vdW-DF2": 165.5, "their_relaxing_in_the_gas_in_rev-vdW-DF2": -6.3, "the_D4_term_of_r²SCAN-D4": 94.3, "the_D4_term_of_PBE0-D4": 161.3}, "in_rev-vdW-DF2": {"mean_bonds_Å": {"relaxed_crystal": {"In–N": 2.451, "In–O": 2.234, "In–C": 2.184}, "gas": {"In–N": 2.493, "In–O": 2.234, "In–C": 2.175}}, "crystal": {"density_g_per_cm3": 1.753, "short_contacts_between_molecules_Å": {"H···H": 2.24, "C···C": 3.38, "C···H": 2.88, "In···C": 4.39}, "space_group": "P2/c", "hall_symbol": "-P 2yc", "cell_Å_and_degrees": [8.128, 8.649, 15.78, 90.0, 114.226, 90.0], "fractional_sites": "In 0.7150 0.7912 0.3492; O 0.4255 0.7607 0.3082; N 0.6567 0.7358 0.4867; C 0.5550 0.6353 0.6254; C 0.7373 0.6521 0.6434; C 0.4255 0.6714 0.5374; C 0.7822 0.7023 0.5720; C 0.4812 0.7217 0.4691; C 0.2688 0.9265 0.3756; C 0.3462 0.7657 0.3720; C 0.8795 0.5840 0.3677; C 0.7801 0.0375 0.3660; H 0.5152 0.5914 0.6792; H 0.8424 0.6250 0.7118; H 0.2816 0.6591 0.5206; H 0.9231 0.7158 0.5824; H 0.2081 0.9311 0.4265; H 0.1644 0.9565 0.3067; H 0.3774 0.0133 0.3948; H 0.2345 0.6800 0.3521; H 0.7926 0.4807 0.3525; H 0.9840 0.5742 0.4390; H 0.9462 0.5869 0.3195; H 0.6540 0.1036 0.3327; H 0.8455 0.0691 0.4401; H 0.8710 0.0678 0.3326"}, "gas": {"In2(C7H8NO)2(Me)4": {"search": "The learned potential OrbMol-v2 relaxed 16 shaken starts, with any groups turned, and no other isomer tried. DFT relaxed the shape that it has in the crystal's start, and the potential's lowest. They ended within 0.3 kJ/mol.", "ligand_atoms_at_bonding_distance": "In has 2 C and 1 N and 2 O (×2)", "dipole_D": 1.49, "structure_Å": "In 1.448 -0.777 -0.772; In -1.304 0.945 0.838; O 0.424 -0.505 1.146; O -0.146 0.830 -1.019; N 2.125 -2.552 0.842; N -2.493 2.122 -1.010; C 2.461 -4.561 2.728; C -3.721 3.087 -3.305; C 3.048 -4.675 1.465; C -4.405 3.088 -2.086; C 1.713 -3.428 3.025; C -2.419 2.602 -3.349; C 2.849 -3.645 0.553; C -3.750 2.592 -0.966; C 1.564 -2.430 2.053; C -1.826 2.124 -2.173; C 1.650 -0.224 3.220; C 0.571 2.822 -2.202; C 0.793 -1.146 2.329; C -0.390 1.617 -2.144; C 0.476 -2.231 -2.065; C 3.283 0.390 -0.720; C -2.865 -0.563 0.970; C -0.638 2.704 1.932; H 2.582 -5.355 3.468; H -4.205 3.457 -4.212; H 3.639 -5.549 1.188; H -5.429 3.456 -2.008; H 1.233 -3.310 3.999; H -1.858 2.579 -4.286; H 3.274 -3.690 -0.454; H -4.244 2.556 0.010; H 1.923 -0.708 4.171; H 1.088 0.695 3.438; H 2.572 0.050 2.683; H 0.409 3.436 -3.103; H 1.609 2.459 -2.203; H 0.423 3.452 -1.311; H -0.115 -1.439 2.906; H -0.247 1.016 -3.072; H 1.138 -3.073 -2.315; H 0.137 -1.759 -2.998; H -0.402 -2.617 -1.527; H 4.112 -0.213 -0.322; H 3.566 0.762 -1.715; H 3.117 1.250 -0.055; H -3.866 -0.118 1.065; H -2.693 -1.230 1.827; H -2.828 -1.161 0.047; H -0.718 2.569 3.020; H -1.230 3.584 1.643; H 0.416 2.883 1.674"}, "InC9H14NO (the monomer)": {"search": "The learned potential OrbMol-v2 relaxed 24 shaken starts, with its groups turned and its ligands swung about the metal. DFT relaxed the shape that it has in the crystal's start, and the potential's lowest. They ended within 0.3 kJ/mol.", "net_unpaired_electrons": 0, "ligand_atoms_at_bonding_distance": "In has 2 C and 1 N and 1 O", "dipole_D": 5.05, "structure_Å": "In -0.106 0.981 -0.855; O -0.241 1.334 1.210; N -0.131 -1.161 0.107; C -0.151 -3.479 1.625; C -0.294 -3.547 0.235; C 0.006 -2.237 2.229; C -0.277 -2.361 -0.485; C 0.014 -1.079 1.442; C 1.709 0.482 2.394; C 0.214 0.316 2.034; C -2.067 1.271 -1.735; C 1.937 1.163 -1.586; H -0.168 -4.389 2.227; H -0.423 -4.500 -0.278; H 0.115 -2.148 3.312; H -0.391 -2.356 -1.572; H 2.057 -0.281 3.111; H 1.849 1.478 2.837; H 2.325 0.416 1.483; H -0.361 0.327 2.990; H -2.780 1.468 -0.924; H -2.376 0.362 -2.271; H -2.075 2.111 -2.442; H 2.412 2.027 -1.100; H 2.500 0.257 -1.317; H 1.978 1.300 -2.674"}}}, "run_times": ["r²SCAN single point on a molecule, to choose its spin, in VASP, 2 runs (26 to 52 atoms): 51 to 130 s each on 16 vCPUs (AMD EPYC, Intel Xeon).", "rev-vdW-DF2 relaxation of a crystal and its cell in VASP (104 atoms): 502 s on 16 vCPUs (AMD EPYC).", "single points on a crystal, up to r²SCAN+rVV10, in VASP (104 atoms): 851 s on 16 vCPUs (AMD EPYC).", "single points on a crystal, up to PBE0, in VASP (104 atoms): 742 s on 16 vCPUs (Intel Xeon).", "rev-vdW-DF2 single point on a molecule in its crystal's shape, in VASP (52 atoms): 303 s on 16 vCPUs (AMD EPYC).", "a search of a molecule's shapes, with the learned potential OrbMol-v2, 3 runs (26 to 52 atoms): 49 to 94 s each on 8 vCPUs (AMD EPYC, Intel Xeon).", "rev-vdW-DF2 relaxation of a molecule in VASP, 4 runs (26 to 52 atoms): 446 to 1,694 s each on 16 vCPUs (AMD EPYC, Intel Xeon).", "single points on a molecule, up to r²SCAN+rVV10, in VASP, 2 runs (26 to 52 atoms): 352 to 705 s each on 16 vCPUs (AMD EPYC).", "single points on a molecule, up to PBE0, in VASP, 2 runs (26 to 52 atoms): 119 to 1,057 s each on 16 vCPUs (AMD EPYC, Intel Xeon)."]}